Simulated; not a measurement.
{"series": "The ions of B(NEt2)X2, in the gas", "what_changes": "the ligand X", "about": "These values are gathered from the members' own records, and the series may have further members that aren't given here. A pair of members is compared in the methods that have both. The methods disagree on it if two put it in opposite orders, each by more than any stated margin, and it's otherwise too close to tell if one is within that margin. Signs are counted likewise. A percentage is null where the mean size is within the margin. Agreement between methods doesn't show that they're right.", "quantities": [{"quantity": "the vertical ionisation energy, in eV", "methods_and_checks": ["Single points in PySCF, in a triple-zeta basis with diffuse functions (quadruple zeta for CCSD(T)), on ωB97X-D3(BJ) structures, with a shared spin–orbit shift and, unless the value is vertical, zero-point energy. A member may never have been made. The check that follows covers only the members that are marked as within it. On 58 measured vertical ionisation energies of main-group molecules (all closed-shell, and mostly halides, hydrides and organics), ωB97M-V is off by a mean of 0.14 eV (1.3%), which passes the limit of 3% that was set beforehand, as do its trends."], "members": [{"member": "BH2(NEt2) (X = H)", "note": "It's within the check.", "ωB97M-V": 9.34, "PBE0-D3(BJ)": 9.18, "r²SCAN-D4": 9.09, "B2GP-PLYP-D3(BJ)": 9.34, "CCSD(T)": 9.45}, {"member": "BMe2(NEt2) (X = Me)", "note": "It's within the check.", "ωB97M-V": 8.72, "PBE0-D3(BJ)": 8.54, "r²SCAN-D4": 8.42, "B2GP-PLYP-D3(BJ)": 8.73, "CCSD(T)": 8.84}, {"member": "BCl2(NEt2) (X = Cl)", "note": "It's within the check.", "ωB97M-V": 9.31, "PBE0-D3(BJ)": 9.11, "r²SCAN-D4": 8.95, "B2GP-PLYP-D3(BJ)": 9.32, "CCSD(T)": 9.44}], "agreement": {"margin": 0.05, "all methods": {"on_each_member's_sign": {"agree": 3, "disagree": 0}, "on_each_pair's_order": {"agree": 2, "disagree": 0, "too_close_to_tell": 1}}, "PBE0-D3(BJ) against ωB97M-V": {"on_each_member's_sign": {"agree": 3, "disagree": 0}, "on_each_pair's_order": {"agree": 2, "disagree": 0, "too_close_to_tell": 1}, "mean_difference": -0.18, "mean_absolute_difference_as_percent_of_the_mean_size": 2.0, "mean_absolute_difference_in_changes_between_members_as_percent_of_their_mean_size": 6.5}, "r²SCAN-D4 against ωB97M-V": {"on_each_member's_sign": {"agree": 3, "disagree": 0}, "on_each_pair's_order": {"agree": 2, "disagree": 0, "too_close_to_tell": 1}, "mean_difference": -0.303, "mean_absolute_difference_as_percent_of_the_mean_size": 3.3, "mean_absolute_difference_in_changes_between_members_as_percent_of_their_mean_size": 17.7}, "B2GP-PLYP-D3(BJ) against ωB97M-V": {"on_each_member's_sign": {"agree": 3, "disagree": 0}, "on_each_pair's_order": {"agree": 2, "disagree": 0, "too_close_to_tell": 1}, "mean_difference": 0.00667, "mean_absolute_difference_as_percent_of_the_mean_size": 0.1, "mean_absolute_difference_in_changes_between_members_as_percent_of_their_mean_size": 1.6}, "CCSD(T) against ωB97M-V": {"on_each_member's_sign": {"agree": 3, "disagree": 0}, "on_each_pair's_order": {"agree": 2, "disagree": 0, "too_close_to_tell": 1}, "mean_difference": 0.12, "mean_absolute_difference_as_percent_of_the_mean_size": 1.3, "mean_absolute_difference_in_changes_between_members_as_percent_of_their_mean_size": 3.2}}}, {"quantity": "the adiabatic ionisation energy, in eV", "methods_and_checks": ["Single points in PySCF, in a triple-zeta basis with diffuse functions (quadruple zeta for CCSD(T)), on ωB97X-D3(BJ) structures, with a shared spin–orbit shift and, unless the value is vertical, zero-point energy. A member may never have been made. Each ion has the lowest form that any start reached. Other isomers weren't searched for, and may lie lower. The check that follows covers only the members that are marked as within it. On 34 measured adiabatic ionisation energies of main-group molecules (mostly small hydrides, halides and alkyls, and none of Ga, In, Sn or Zn), ωB97M-V is off by a mean of 0.16 eV (1.6%), which passes the limit of 3% that was set beforehand, as do its trends."], "members": [{"member": "BH2(NEt2) (X = H)", "ωB97M-V": 8.89, "PBE0-D3(BJ)": 8.74, "r²SCAN-D4": 8.62, "B2GP-PLYP-D3(BJ)": 8.87, "CCSD(T)": 8.98}, {"member": "BMe2(NEt2) (X = Me)", "ωB97M-V": 8.23, "PBE0-D3(BJ)": 8.03, "r²SCAN-D4": 7.91, "B2GP-PLYP-D3(BJ)": 8.21, "CCSD(T)": 8.35}, {"member": "BCl2(NEt2) (X = Cl)", "ωB97M-V": 8.89, "PBE0-D3(BJ)": 8.73, "r²SCAN-D4": 8.6, "B2GP-PLYP-D3(BJ)": 8.9, "CCSD(T)": 9.0}], "agreement": {"margin": 0.05, "all methods": {"on_each_member's_sign": {"agree": 3, "disagree": 0}, "on_each_pair's_order": {"agree": 2, "disagree": 0, "too_close_to_tell": 1}}, "PBE0-D3(BJ) against ωB97M-V": {"on_each_member's_sign": {"agree": 3, "disagree": 0}, "on_each_pair's_order": {"agree": 2, "disagree": 0, "too_close_to_tell": 1}, "mean_difference": -0.17, "mean_absolute_difference_as_percent_of_the_mean_size": 2.0, "mean_absolute_difference_in_changes_between_members_as_percent_of_their_mean_size": 7.6}, "r²SCAN-D4 against ωB97M-V": {"on_each_member's_sign": {"agree": 3, "disagree": 0}, "on_each_pair's_order": {"agree": 2, "disagree": 0, "too_close_to_tell": 1}, "mean_difference": -0.293, "mean_absolute_difference_as_percent_of_the_mean_size": 3.4, "mean_absolute_difference_in_changes_between_members_as_percent_of_their_mean_size": 7.6}, "B2GP-PLYP-D3(BJ) against ωB97M-V": {"on_each_member's_sign": {"agree": 3, "disagree": 0}, "on_each_pair's_order": {"agree": 2, "disagree": 0, "too_close_to_tell": 1}, "mean_difference": -0.01, "mean_absolute_difference_as_percent_of_the_mean_size": 0.2, "mean_absolute_difference_in_changes_between_members_as_percent_of_their_mean_size": 4.5}, "CCSD(T) against ωB97M-V": {"on_each_member's_sign": {"agree": 3, "disagree": 0}, "on_each_pair's_order": {"agree": 2, "disagree": 0, "too_close_to_tell": 1}, "mean_difference": 0.107, "mean_absolute_difference_as_percent_of_the_mean_size": 1.2, "mean_absolute_difference_in_changes_between_members_as_percent_of_their_mean_size": 4.5}}}, {"quantity": "the peak of the total cross section for ionisation by electrons, in Å²", "methods_and_checks": ["The binary-encounter-Bethe (BEB) model, on PySCF's Hartree–Fock orbitals with its threshold moved to DFT's ionisation energy, or on G₀W₀'s levels from ωB97X-D3(BJ). Both have core potentials beyond Ne. On 13 measured peak cross sections of main-group molecules (etchants, CO2 and halides of Si, Ga, Ge and Sn), BEB on Hartree–Fock's levels is off by a mean of 1.54 Å² (20.6%), and it misses the limits that were set beforehand (20% in values, 50% in their differences, and 85% of those with the right sign). On those 13, BEB on G₀W₀'s levels is off by 22.7%, and misses the limits too. On 7 more (alcohols, oxides of nitrogen and C2H2), which are too few to judge, the two are off by 12.5% and 20.6%, or 16.1% and 19.5% with a rough value for SiMe4."], "members": [{"member": "BH2(NEt2) (X = H)", "BEB on Hartree–Fock's levels": 15.0, "BEB on G₀W₀'s levels": 16.5}, {"member": "BMe2(NEt2) (X = Me)", "BEB on Hartree–Fock's levels": 20.4, "BEB on G₀W₀'s levels": 22.7}, {"member": "BCl2(NEt2) (X = Cl)", "BEB on Hartree–Fock's levels": 19.9, "BEB on G₀W₀'s levels": 22.2}], "agreement": {"BEB on G₀W₀'s levels against BEB on Hartree–Fock's levels": {"on_each_member's_sign": {"agree": 3, "disagree": 0}, "on_each_pair's_order": {"agree": 3, "disagree": 0}, "mean_difference": 2.03, "mean_absolute_difference_as_percent_of_the_mean_size": 11.0, "mean_absolute_difference_in_changes_between_members_as_percent_of_their_mean_size": 14.8}}}, {"quantity": "the mean static electronic polarisability, in Å³", "methods_and_checks": ["ωB97M-V without its VV10 term, in PySCF, with all electrons in x2c-TZVPPall and diffuse functions. The polarisability is the electronic part alone, from the dipole in small static fields. The check that follows covers only the members that are marked as within it. On 16 measured polarisabilities (of hydrides, halides, three metallocenes and OsO4), ωB97M-V is off by a mean of 0.31 Å³ (3.6%), which passes the limit of 6% that was set beforehand, as do its trends."], "members": [{"member": "BH2(NEt2) (X = H)", "ωB97M-V": 11.3}, {"member": "BMe2(NEt2) (X = Me)", "ωB97M-V": 14.8}, {"member": "BCl2(NEt2) (X = Cl)", "ωB97M-V": 14.9}]}]}